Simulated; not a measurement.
{"subject": "A step of wet etching: the Si–Si bond of SiH₃–SiH₃, attacked in water by HF₂⁻ with NH₄⁺, with 3 further water molecules", "context": "The cluster is a free molecule that stands for one site of silicon, with no lattice to hold it. The etchant is met in buffered HF. Clusters and etchants are crossed systematically, so this needn't be a workable etch, and one step's rate isn't a film's etch rate.", "cluster_smiles": "[SiH3:1][SiH3:2]", "etchant_smiles": "[F-:3].F.[NH4+]", "numbered_atoms": "1 is the centre, 2 leaves it, and 3 or an atom like it attacks. Protons on N, O, S and halogens are free to move, so the names are of the starting forms.", "total_charge": 0, "method": {"search": "A learned potential (OrbMol-v2), with a correction for the solvent that we fitted to DFT, searched at random for the complexes, intermediates and saddles, with protons passing directly or by way of the other molecules. It kept only paths on which the named etchant breaks the named bond, though a water may bind the centre too, and which leave the cluster's other bonds whole. So an attack by another of the molecules, on another bond or on a capping group may be faster. Most of that search ran on a quicker network that we taught to copy the potential, which then refined the lowest. All structures are closed shells, so no path by way of radicals, or of the solid's own electrons and holes, was searched.", "structures_and_vibrations": "B3LYP-D4 in PySCF, in a C-PCM continuum of water with SMD's radii (but at least 2 Å for metals), then converged the lowest candidates, followed each saddle downhill to both its ends by relaxations in short steps, and gave the vibrations, by differences of its forces. Its basis is def2-SVP on H to F, and def2-TZVP on heavier atoms without the main groups' f functions, with diffuse functions on N, chalcogens and halogens. Every structure, vibration and energy here is from DFT or beyond. ", "energies": "Final energies are single points by PySCF, in the def2-TZVPD basis with density fitting, in SMD's continuum of water at 25 °C, with SMD18's radii for Br and I and at least 2 Å for each metal. Elements past Kr have def2's scalar-relativistic core potentials, and there is no other relativity, no spin–orbit coupling and no counterpoise correction. The second continuum is C-PCM, with 1.2 times the van der Waals radii (1.32 Å for H, and at least 2.4 Å for metals) and no surface tensions. The values in a vacuum are on the same structures. There most ions with two or more negative charges don't bind their last electrons, which only the basis holds in. CCSD(T) is a composite estimate of its basis limit in a vacuum, with ωB97M-V's solvation energy added: Hartree–Fock in quadruple zeta, MP2's correlation extrapolated from triple and quadruple zeta (both by PySCF), and Psi4's DLPNO-CCSD(T) less its local MP2 in triple zeta, with its normal cut-offs, but for a tight one on pairs and looser ones on triples. The bases are jun-cc-pV(n+d)Z for H, B to F and Al to Cl, cc-pwCVnZ for the d block, and aug-cc-pwCVnZ less its highest diffuse shell for the heavier p block, with core potentials from Cu on. The d block's outer cores and the heavier p block's d shells are correlated, and other cores are frozen. On 14 small reactions of ours, the local approximation was 0.014 eV (0.6% of their mean size) from canonical CCSD(T) on average, and at most 0.04 eV (3%), and bound every complex a little too weakly.", "charges_and_bond_orders": "Charges, Wiberg's bond orders (both in intrinsic atomic orbitals) and frontier levels are ωB97M-V's in SMD. Atoms are numbered by their lines in that point's own structure, and angles are in degrees.", "free_energies": "A free energy adds to each method's energy the zero-point and thermal terms of a rigid rotor and harmonic oscillator, with Grimme's free-rotor entropy for soft modes, at 1 mol/L. Each state is the lowest arrangement that was found for it, with no symmetry number or entropy of conformers, so values are for one bond. Changes of conformer and of hydrogen bonds, the moves of protons away from an intermediate's centre or within the reactants' and products' complexes, and a metal's uptake of water are all taken to be fast.", "barriers_and_rates": "The barrier is the largest rise in free energy along the path, from the separate reactants, their complex, or any intermediate that is reached before that rise's top. B3LYP-D4, with estimated thermal terms, judges which minima off the path are so reached. But where such a minimum seemed deep enough to raise the barrier, and its way in lay within about 30 kJ/mol of that top, ωB97M-V at 25 °C settles it for all methods. Every method's barrier is along the path that is lowest by ωB97M-V, which needn't be its own lowest. Rates are Eyring's, with no tunnelling or recrossing. The continuum is that of pure water at 25 °C at every temperature, which is a rough stand-in for a hot or concentrated bath, and its own entropy is counted in the energy. Bringing molecules together costs a gas's entropy here, so a barrier from the separate reactants probably grows too fast with temperature, by roughly 15 kJ/mol in 100 K, and these rates give no reliable activation energy."}, "known_errors": "These calculations missed their check against measurements, in every method. On 31 measured rates of molecules in water, ωB97M-V's barriers are 13 kJ/mol (17%) off on average, which is over a hundredfold in rate. It orders 49 of 53 clearly different pairs of molecules' rates rightly, but its differences are about as far off as the measured ones are large. Against 19 etch rates of Si, Ge and their compounds, each taken as one site's barrier, it's 27 kJ/mol (30%) off, and orders only 16 of 21 clear pairs rightly, so it doesn't predict selectivities. Its 22 activation energies are 30 kJ/mol (51%) too low on average. No molecule tested an oxidation, fluoride's attack on Si, or any bond of Si or Ge but Si–O, and nothing tested HfO₂, ZrO₂, a low-k film or any III–V compound but AlN. For Si–Si and Si–H bonds, ωB97M-V's barriers are 4 kJ/mol (5%) off on average against five etch rates of silicon, in baths with no oxidant. In our own tests, three new searches in place of the one, with an earlier and less thorough way of following them up, moved 102 barriers by 4 kJ/mol (6%) on average, 13 of them by over 10, and by at most 26. Converging and vibrating the structures again in a triple-zeta basis on every atom moved 21 smaller cases' barriers by 1.2 kJ/mol (1.4%) on average, and by at most 4. The forces leave out the grid's response. Adding it, on a finer grid, moved 34 structures' free energies by 0.3 kJ/mol on average (0.4% of a typical barrier), and by at most 3.", "separate_reactants": {"about": "The zero of every level is the cluster alone at 1 mol/L, and the etchant together with its waters at 1 mol/L, each in the continuum. That leaves out the coming together of HF₂⁻ and NH₄⁺ from a dilute bath, whose free energy is +11 kJ/mol by ωB97M-V at 1 mol/L, from three waters round each.", "cluster": {"centre": "Si1", "centre's_charge": 0.39, "centre's_neighbours": [{"atoms": "Si1–Si2", "group": "SiH₃, which leaves", "length_ang": 2.348, "bond_order": 1.01, "charge": 0.39}, {"atoms": "Si1–H3", "group": "H", "length_ang": 1.487, "bond_order": 0.96, "charge": -0.13, "angle_from_the_leaving_atom": 110}, {"atoms": "Si1–H4", "group": "H", "length_ang": 1.487, "bond_order": 0.96, "charge": -0.13, "angle_from_the_leaving_atom": 110}, {"atoms": "Si1–H5", "group": "H", "length_ang": 1.487, "bond_order": 0.96, "charge": -0.13, "angle_from_the_leaving_atom": 110}], "highest_filled_eV": -10.248, "lowest_empty_eV": 1.155}, "etchant_with_its_waters": {"molecules": "HF₂⁻ + NH₄⁺ + 3 H₂O", "highest_filled_eV": -11.541}}, "mechanism": "associative: the centre takes a new group, and the bond breaks afterwards", "lowest_path_found": [{"point": "the reactants' complex", "molecules": "Si₂H₆ + HF₂⁻ + NH₄⁺ + 3 H₂O", "free_energy_at_25_C_kJ_per_mol": {"ωB97M-V": 26.5, "PBE0-D3(BJ)": 26.0, "r²SCAN-D4": 26.4, "LC-ωPBE-D3(BJ)": 25.4, "CCSD(T)": 28.1, "ωB97M-V in C-PCM": 31.7}, "energy_without_thermal_terms_by_ωB97M-V_kJ_per_mol": -17.1, "centre": "Si1", "centre's_charge": 0.38, "centre's_neighbours": [{"atoms": "Si1–Si2", "group": "SiH₃, which leaves", "length_ang": 2.348, "bond_order": 1.01, "charge": 0.38}, {"atoms": "Si1–H9", "group": "H", "length_ang": 1.488, "bond_order": 0.96, "charge": -0.13, "angle_from_the_leaving_atom": 110}, {"atoms": "Si1–H10", "group": "H", "length_ang": 1.487, "bond_order": 0.96, "charge": -0.12, "angle_from_the_leaving_atom": 110}, {"atoms": "Si1–H11", "group": "H", "length_ang": 1.485, "bond_order": 0.96, "charge": -0.13, "angle_from_the_leaving_atom": 111}], "imaginary_modes_counted_as_real_per_cm": ["16i"]}, {"point": "saddle 1", "what": "Between the two ends of its descents, Si1–F3 forms.", "unstable_mode_per_cm": "122i", "that_mode_mostly_changes": ["Si1–F3"], "free_energy_at_25_C_kJ_per_mol": {"ωB97M-V": 82.6, "PBE0-D3(BJ)": 79.5, "LC-ωPBE-D3(BJ)": 83.1, "CCSD(T)": 92.6, "ωB97M-V in C-PCM": 84.9}, "energy_without_thermal_terms_by_ωB97M-V_kJ_per_mol": 31.2, "centre": "Si1", "centre's_charge": 0.53, "centre's_neighbours": [{"atoms": "Si1–Si2", "group": "SiH₃, which leaves", "length_ang": 2.395, "bond_order": 0.93, "charge": 0.28}, {"atoms": "Si1–F3", "group": "F", "length_ang": 2.226, "bond_order": 0.16, "charge": -0.73, "hydrogen_bonds_accepted": 1, "angle_from_the_leaving_atom": 179}, {"atoms": "Si1–H9", "group": "H", "length_ang": 1.483, "bond_order": 0.94, "charge": -0.15, "angle_from_the_leaving_atom": 101}, {"atoms": "Si1–H10", "group": "H", "length_ang": 1.483, "bond_order": 0.93, "charge": -0.16, "angle_from_the_leaving_atom": 99}, {"atoms": "Si1–H11", "group": "H", "length_ang": 1.483, "bond_order": 0.93, "charge": -0.16, "angle_from_the_leaving_atom": 99}]}, {"point": "intermediate 1", "what": "an adduct", "molecules": "Si₂H₆F⁻ + HF + NH₄⁺ + 3 H₂O", "free_energy_at_25_C_kJ_per_mol": {"ωB97M-V": 67.1, "PBE0-D3(BJ)": 64.6, "r²SCAN-D4": 66.2, "LC-ωPBE-D3(BJ)": 70.7, "CCSD(T)": 77.1, "ωB97M-V in C-PCM": 73.3}, "energy_without_thermal_terms_by_ωB97M-V_kJ_per_mol": 19.3, "centre": "Si1", "centre's_charge": 0.63, "centre's_neighbours": [{"atoms": "Si1–Si2", "group": "SiH₃, which leaves", "length_ang": 2.442, "bond_order": 0.86, "charge": 0.22}, {"atoms": "Si1–F4", "group": "F", "length_ang": 1.918, "bond_order": 0.27, "charge": -0.68, "hydrogen_bonds_accepted": 1, "angle_from_the_leaving_atom": 178}, {"atoms": "Si1–H9", "group": "H", "length_ang": 1.492, "bond_order": 0.9, "charge": -0.19, "angle_from_the_leaving_atom": 93}, {"atoms": "Si1–H10", "group": "H", "length_ang": 1.489, "bond_order": 0.92, "charge": -0.18, "angle_from_the_leaving_atom": 96}, {"atoms": "Si1–H11", "group": "H", "length_ang": 1.492, "bond_order": 0.9, "charge": -0.19, "angle_from_the_leaving_atom": 93}]}, {"point": "saddle 2", "what": "Between the two ends of its descents, Si1–Si2 breaks and H15 moves from F4 to Si2.", "unstable_mode_per_cm": "220i", "that_mode_mostly_changes": ["Si1–Si2", "Si2–H15"], "free_energy_at_25_C_kJ_per_mol": {"ωB97M-V": 103.0, "PBE0-D3(BJ)": 104.6, "r²SCAN-D4": 104.6, "LC-ωPBE-D3(BJ)": 114.7, "CCSD(T)": 109.3, "ωB97M-V in C-PCM": 107.9}, "energy_without_thermal_terms_by_ωB97M-V_kJ_per_mol": 57.7, "centre": "Si1", "centre's_charge": 0.74, "centre's_neighbours": [{"atoms": "Si1–Si2", "group": "SiH₃, which leaves", "length_ang": 2.589, "bond_order": 0.71, "charge": 0.09}, {"atoms": "Si1–F3", "group": "F", "length_ang": 1.787, "bond_order": 0.36, "charge": -0.66, "hydrogen_bonds_accepted": 1, "angle_from_the_leaving_atom": 170}, {"atoms": "Si1–H9", "group": "H", "length_ang": 1.484, "bond_order": 0.9, "charge": -0.19, "angle_from_the_leaving_atom": 93}, {"atoms": "Si1–H10", "group": "H", "length_ang": 1.489, "bond_order": 0.89, "charge": -0.17, "angle_from_the_leaving_atom": 80}, {"atoms": "Si1–H11", "group": "H", "length_ang": 1.484, "bond_order": 0.9, "charge": -0.19, "angle_from_the_leaving_atom": 93}], "other_changing_bonds": [{"atoms": "Si2–H15", "length_ang": 2.304, "bond_order": 0.07}, {"atoms": "F4–H15", "length_ang": 0.96, "bond_order": 0.69}]}, {"point": "the products' complex", "molecules": "SiH₃F₂⁻ + SiH₄ + NH₄⁺ + 3 H₂O", "free_energy_at_25_C_kJ_per_mol": {"PBE0-D3(BJ)": -52.1, "r²SCAN-D4": -64.4, "LC-ωPBE-D3(BJ)": -64.9, "CCSD(T)": -72.0, "ωB97M-V in C-PCM": -75.2}, "energy_without_thermal_terms_by_ωB97M-V_kJ_per_mol": -123.4, "centre": "Si1", "centre's_charge": 1.09, "centre's_neighbours": [{"atoms": "Si1–Si2", "group": "SiH₄, which leaves", "length_ang": 4.268, "bond_order": 0, "charge": 0.58}, {"atoms": "Si1–F3", "group": "F", "length_ang": 1.795, "bond_order": 0.4, "charge": -0.64, "hydrogen_bonds_accepted": 1}, {"atoms": "Si1–F4", "group": "F", "length_ang": 1.8, "bond_order": 0.4, "charge": -0.66, "hydrogen_bonds_accepted": 1}, {"atoms": "Si1–H9", "group": "H", "length_ang": 1.486, "bond_order": 0.9, "charge": -0.22}, {"atoms": "Si1–H10", "group": "H", "length_ang": 1.484, "bond_order": 0.89, "charge": -0.22}, {"atoms": "Si1–H11", "group": "H", "length_ang": 1.484, "bond_order": 0.9, "charge": -0.21}]}], "barrier": {"at_25_C_kJ_per_mol": {"ωB97M-V": 103.0, "PBE0-D3(BJ)": 104.6, "r²SCAN-D4": 104.6, "LC-ωPBE-D3(BJ)": 114.7, "CCSD(T)": 109.3, "ωB97M-V in C-PCM": 107.9}, "range_over_the_methods_kJ_per_mol": 11.7, "that_range_as_percent_of_ωB97M-V's_barrier": 11, "by_ωB97M-V_it_runs": "from the separate reactants to saddle 2", "its_parts_by_ωB97M-V_kJ_per_mol": {"energy_in_a_vacuum": 83.8, "the_continuum": -26.1, "zero_point_energy": 4.1, "thermal_enthalpy": 4.0, "minus_T_times_entropy": 37.1}, "the_same_rise_by_the_structures'_B3LYP-D4_kJ_per_mol": 131.9}, "rates": [{"celsius": 25, "barrier_by_ωB97M-V_kJ_per_mol": 103.0, "log10_of_the_rate_per_second_with_1_mol_per_L_of_etchant_with_its_parts_together": {"ωB97M-V": -5.3, "PBE0-D3(BJ)": -5.5, "r²SCAN-D4": -5.5, "LC-ωPBE-D3(BJ)": -7.3, "CCSD(T)": -6.3, "ωB97M-V in C-PCM": -6.1}}, {"celsius": 80, "barrier_by_ωB97M-V_kJ_per_mol": 110.4, "log10_of_the_rate_per_second_with_1_mol_per_L_of_etchant_with_its_parts_together": {"ωB97M-V": -3.5, "PBE0-D3(BJ)": -3.7, "r²SCAN-D4": -3.7, "LC-ωPBE-D3(BJ)": -5.2, "CCSD(T)": -4.4, "ωB97M-V in C-PCM": -4.2}}], "another_path": {"mechanism": "direct: no adduct of the new group was found to lie on the path", "points": ["the reactants' complex", {"point": "saddle 3", "what": "Between the two ends of its descents, Si1–F3 forms, Si1–Si2 breaks and H15 moves from F4 to Si2.", "unstable_mode_per_cm": "76i", "that_mode_mostly_changes": ["Si1–Si2", "Si2–H15"], "free_energy_at_25_C_kJ_per_mol": {"ωB97M-V": 105.8, "PBE0-D3(BJ)": 108.4, "r²SCAN-D4": 105.7, "LC-ωPBE-D3(BJ)": 119.3, "CCSD(T)": 111.9, "ωB97M-V in C-PCM": 108.6}, "energy_without_thermal_terms_by_ωB97M-V_kJ_per_mol": 59.2, "centre": "Si1", "centre's_charge": 0.8, "centre's_neighbours": [{"atoms": "Si1–Si2", "group": "SiH₃, which leaves", "length_ang": 2.743, "bond_order": 0.56, "charge": 0.03}, {"atoms": "Si1–F3", "group": "F", "length_ang": 1.761, "bond_order": 0.4, "charge": -0.63, "hydrogen_bonds_accepted": 2, "angle_from_the_leaving_atom": 168}, {"atoms": "Si1–H9", "group": "H", "length_ang": 1.477, "bond_order": 0.91, "charge": -0.18, "angle_from_the_leaving_atom": 91}, {"atoms": "Si1–H10", "group": "H", "length_ang": 1.477, "bond_order": 0.91, "charge": -0.18, "angle_from_the_leaving_atom": 92}, {"atoms": "Si1–H11", "group": "H", "length_ang": 1.481, "bond_order": 0.89, "charge": -0.17, "angle_from_the_leaving_atom": 73}], "other_changing_bonds": [{"atoms": "Si2–H15", "length_ang": 2.19, "bond_order": 0.15}, {"atoms": "F4–H15", "length_ang": 0.984, "bond_order": 0.63}]}, "the products' complex"], "barrier_at_25_C_kJ_per_mol": {"ωB97M-V": 105.8, "PBE0-D3(BJ)": 108.4, "r²SCAN-D4": 105.7, "LC-ωPBE-D3(BJ)": 119.3, "CCSD(T)": 111.9, "ωB97M-V in C-PCM": 108.6}}, "net_reaction": {"about": "That bond's reaction with the neutral reagent, between separate molecules in the continuum with no explicit water, each at 1 mol/L but for water, which is pure. Against eight measured equilibria, ωB97M-V's net reactions are 28 kJ/mol (109%) too favourable for the four in which HF replaces a borate's OH, and 6 (47%) off on average for the rest. Against the NBS tables (Wagman et al., J. Phys. Chem. Ref. Data 11, Suppl. 2, 1982), ωB97M-V in SMD hydrates a lone HF 14 kJ/mol (43%) too weakly, and a water 4 kJ/mol (16%) too strongly, which by itself makes the side with HF too high.", "smiles": "F + [SiH3][SiH3] >> F[SiH3] + [SiH4]", "free_energy_at_25_C_kJ_per_mol": {"ωB97M-V": -116.2, "PBE0-D3(BJ)": -93.1, "r²SCAN-D4": -108.8, "LC-ωPBE-D3(BJ)": -101.3, "CCSD(T)": -111.1, "ωB97M-V in C-PCM": -117.5}, "energy_without_thermal_terms_by_ωB97M-V_kJ_per_mol": -111.5}, "starts_in_the_search": 9950, "series": ["Si–SiH₃, with H or SiH₃ on the centre, in which what changes is the number of SiH₃ groups on the centre", "Si–SiH₃, with H or OH on the centre, in which what changes is the number of OH groups on the centre", "Si–SiH₃, with H or F on the centre, in which what changes is the number of F groups on the centre", "MH₃–M′H₃, in which what changes is the elements M and M′", "Si–SiH₃, with H or NH₂ on the centre, in which what changes is the number of NH₂ groups on the centre", "SiH₃–SiH₃ with each etchant"], "structures_ang": {"the separate cluster": ["Si 0.959 0.636 -0.232", "Si -0.959 -0.636 0.233", "H 0.786 1.385 -1.506", "H 1.211 1.614 0.860", "H 2.148 -0.247 -0.360", "H -1.225 -1.594 -0.873", "H -0.777 -1.407 1.492", "H -2.143 0.249 0.387"], "the reactants' complex": ["Si -1.724 2.263 -1.031", "Si -0.124 2.218 0.687", "F 3.092 -0.514 -0.759", "F 1.988 -2.058 0.551", "N -0.374 -1.731 -0.833", "O 1.081 0.070 -2.533", "O -1.799 -0.860 1.477", "O 0.623 -1.276 2.710", "H -1.051 2.443 -2.345", "H -2.664 3.398 -0.830", "H -2.507 1.002 -1.074", "H 0.735 3.429 0.591", "H 0.741 1.019 0.574", "H -0.779 2.217 2.021", "H -1.036 -1.367 -0.114", "H 2.603 -1.225 -0.138", "H -0.090 -0.987 -1.502", "H -0.801 -2.513 -1.339", "H 0.488 -2.044 -0.338", "H 0.944 1.023 -2.638", "H 1.860 -0.017 -1.941", "H -0.975 -0.994 2.009", "H -2.428 -1.514 1.815", "H 1.189 -1.532 1.941", "H 1.007 -0.450 3.041"], "saddle 1": ["Si 1.935 -0.352 0.853", "Si 1.570 0.668 2.989", "F 2.246 -1.292 -1.142", "F -2.585 -1.303 0.407", "N -1.838 1.397 0.611", "O -1.772 -2.181 -1.670", "O 0.250 -0.703 -2.495", "O -0.243 1.837 -1.624", "H 3.058 -1.265 1.177", "H 2.253 0.858 0.057", "H 0.599 -0.963 0.652", "H 2.721 1.487 3.486", "H 0.400 1.607 2.979", "H 1.274 -0.305 4.087", "H -2.223 -1.694 -0.482", "H -1.222 1.597 -0.222", "H -2.135 0.401 0.588", "H -2.666 2.002 0.586", "H -1.318 1.579 1.477", "H -0.989 -1.644 -2.005", "H -1.448 -3.089 -1.561", "H 1.099 -0.965 -1.978", "H 0.460 -0.797 -3.436", "H 0.620 2.183 -1.348", "H -0.048 0.935 -1.987"], "intermediate 1": ["Si -1.986 -0.672 0.340", "Si -1.321 -2.376 1.958", "F 0.535 3.377 -0.879", "F -2.441 0.680 -0.942", "N 2.014 -0.332 0.558", "O 0.999 2.113 1.466", "O -0.437 1.676 -2.205", "O 1.264 -0.478 -2.208", "H -1.450 0.442 1.174", "H -3.441 -0.986 0.389", "H -1.142 -1.264 -0.737", "H 0.172 -2.410 2.174", "H -1.647 -3.799 1.595", "H -1.866 -2.230 3.351", "H 1.975 -0.505 -2.868", "H 1.778 -0.430 -0.453", "H 3.032 -0.367 0.677", "H 1.591 -1.104 1.087", "H 1.645 0.585 0.919", "H 0.824 2.625 0.643", "H 0.118 1.900 1.812", "H 0.092 2.602 -1.486", "H -1.238 1.306 -1.728", "H 0.733 -1.276 -2.372", "H 0.200 0.921 -2.267"], "saddle 2": ["Si 0.285 1.874 0.080", "Si 1.285 2.148 2.452", "F -0.365 1.980 -1.582", "F 0.586 -0.987 1.908", "N 1.399 -2.063 -0.779", "O -2.149 -1.447 0.966", "O -1.220 -2.131 -1.575", "O -1.424 0.097 -3.174", "H 1.345 0.926 -0.346", "H 0.555 3.339 0.090", "H -1.001 1.352 0.603", "H 0.448 3.165 3.175", "H 1.552 1.127 3.538", "H 2.626 2.810 2.309", "H 0.762 -0.046 1.982", "H 1.935 -1.377 -1.322", "H 1.851 -2.981 -0.854", "H 0.400 -2.110 -1.140", "H 1.381 -1.767 0.206", "H -1.289 -1.284 1.391", "H -2.567 -0.572 0.932", "H -1.639 -1.888 -0.717", "H -1.352 -1.344 -2.159", "H -2.333 0.363 -3.380", "H -1.070 0.816 -2.601"], "the products' complex": ["Si -1.024 1.613 0.514", "Si 3.242 1.466 0.521", "F 0.157 1.199 1.801", "F -2.208 2.040 -0.773", "N 0.603 -1.951 -0.550", "O -2.156 -2.080 -0.987", "O -2.869 0.096 -2.475", "O 0.939 -1.319 2.171", "H -2.054 0.782 1.188", "H -0.141 0.995 -0.506", "H -0.883 3.051 0.852", "H 3.268 1.098 1.956", "H 2.619 0.380 -0.271", "H 4.638 1.662 0.051", "H 2.490 2.729 0.330", "H 0.780 -1.771 0.469", "H 1.011 -1.185 -1.096", "H -0.433 -1.995 -0.727", "H 1.041 -2.833 -0.831", "H -2.459 -1.299 -1.518", "H -2.621 -2.002 -0.140", "H -3.819 0.151 -2.658", "H -2.677 0.859 -1.878", "H 0.688 -0.367 2.104", "H 1.866 -1.316 2.453"], "saddle 3": ["Si 0.773 1.357 0.175", "Si 0.959 2.538 2.644", "F 0.786 0.933 -1.534", "F -0.048 -0.432 2.801", "N 1.354 -1.849 -1.906", "O -1.883 -1.913 1.236", "O -1.338 -2.240 -1.460", "O -1.607 0.207 -2.756", "H -0.685 1.183 0.328", "H 1.682 0.259 0.564", "H 1.325 2.715 -0.045", "H 0.179 3.801 2.391", "H 0.698 2.295 4.114", "H 2.389 3.010 2.651", "H 0.271 0.461 2.539", "H 1.415 -0.818 -1.927", "H 1.649 -2.235 -2.809", "H 0.346 -2.107 -1.706", "H 1.967 -2.212 -1.168", "H -1.255 -1.357 1.735", "H -2.744 -1.486 1.365", "H -1.530 -2.102 -0.503", "H -1.582 -1.392 -1.897", "H -2.322 0.797 -2.471", "H -0.796 0.587 -2.362"]}, "run_times": ["search by a learned potential (OrbMol-v2) plus a model of solvation (25 atoms): 778 s on 32 vCPUs (AMD EPYC).", "convergence of saddles, with the descents to their ends, by B3LYP-D4 in C-PCM water, in PySCF, 3 runs (25 atoms): 257 to 935 s each on 8 vCPUs (AMD EPYC).", "relaxation of the lowest candidates by B3LYP-D4 in C-PCM water, in PySCF, 3 runs (25 atoms): 291 to 350 s each on 8 vCPUs (AMD EPYC, Intel Xeon).", "vibrations by B3LYP-D4 in C-PCM water, in PySCF, 7 runs (17 to 25 atoms): 161 to 536 s each on 16 vCPUs (AMD EPYC, Intel Xeon).", "search by a learned potential (OrbMol-v2) plus a model of solvation, 4 runs (2 to 8 atoms): 11 to 21 s each on 4 vCPUs (AMD EPYC).", "relaxation of the lowest candidates by B3LYP-D4 in C-PCM water, in PySCF, 5 runs (2 to 17 atoms): 12 to 150 s each on 4 vCPUs (AMD EPYC).", "vibrations by B3LYP-D4 in C-PCM water, in PySCF, 4 runs (2 to 8 atoms): 7 to 44 s each on 4 vCPUs (AMD EPYC).", "search by a learned potential (OrbMol-v2) plus a model of solvation (17 atoms): 483 s on 16 vCPUs (AMD EPYC).", "def2-TZVPD single points in PySCF, in four functionals in SMD water, and in ωB97M-V also in C-PCM and a vacuum, 11 runs (2 to 25 atoms): 11 to 642 s each on 4 vCPUs (AMD EPYC, Intel Xeon)."]}